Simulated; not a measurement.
{"film": "amorphous In–Ga oxide (In:Ga = 3:1)", "defect": "two H in an oxygen vacancy", "series": "Pairs of H in oxygen vacancies in amorphous In–Ga oxide (In:Ga = 3:1), from site to site", "method": "Plane-wave PAW DFT in our DFT code, at the one k-point (¼, ¼, ¼) and at the film's own fixed lattice. r²SCAN found the structures, with the middle of a smooth cutoff at 330 eV in the searches and then at 540 eV. HSE06, DD-PBE0 and HISS are single points at those structures, at 510 eV. DD-PBE0 has 1/ε∞ = 0.255 of exact exchange, by the film's calculated ε∞, and HISS is a double range-separated hybrid. An even number of electrons was relaxed without spin, and then tested for a lower magnetic state in r²SCAN, but in the hybrids only at saddles with a narrow gap. \"HSE06, relaxed\" is no single point, but has each structure converged again in HSE06. At each charge DFT relaxed starting structures about the site, and for a full shell that stayed there a learned potential proposed more. The lowest form at the site was taken, which needn't be the lowest in the cell. Where hops were searched, it then settled, step by step, into any lower minimum that it reaches with its electrons kept, either over less than 0.2 eV or, if that minimum is no hop away, by a way no higher than its lowest hop. Values are for the settled form unless they say otherwise. At charge 0 only forms with both H on metals were searched, and others may lie lower. At +2, which was searched less widely, the pair is H₂, or one H on metal with a hydroxyl near it. A formation energy has the Fermi level at the conduction edge, counts O from ½O₂ and H from ½H₂ at rest, and has Kumagai and Oba's correction for a charge's images. A level (q/q′) is the Fermi level at which those charges tie. Levels are counted from the same method's conduction edge in the perfect cell, with its atoms at rest, so a negative one is in the gap and a positive one in the band. That edge is at Γ, from a 2×2×2 mesh. Electrons that spread over more than a quarter of the atoms are the band's, and give no value. Atoms' shares and charges, lengths and harmonic wavenumbers are r²SCAN's. A free energy adds the ideal gas and three modes for each atom that comes or goes, and no other change in the film's vibrations or edges. To see whether the glass itself had relaxed, each full shell's form was undone, with any missing O put back in the best of up to 25 holes. A form one hop away wasn't, and may include such a gain. It's the end of one of the lowest few hops, and others may end lower. In, Ga and Zn count as bonded to O within 2.65, 2.35 and 2.5 Å, and to H within 2.45, 2.2 and 2.25. A bond to O is broken or made if it passes that by 0.15 Å on both sides. Coordinates are in Å from the O, the vacant site, the H or the middle of two H.", "film's_making": "The film is modelled by 8 cubic, periodic and stoichiometric cells of 180 atoms, with no surface and no hydrogen of their own. A learned potential cooled each from a melt, at 10 K/ps from 1,900 to 700 K, at no pressure. r²SCAN relaxed the cells to zero pressure, though a cube keeps a shear stress of about 1 GPa, and aged them: it put a vacancy (neutral, and +2) or a proton at each O, or a hydride beside each metal atom, relaxed, undid that and relaxed again, and kept any form that was over 0.04 eV lower with no O–O or metal–metal bond. A wider search can still find lower ones. A sputtered or ALD film isn't made so, and its structure may differ.", "known_errors": "At 34 sites r²SCAN's search was repeated with twice the effort and another seed. Of their 60 forms, 49 kept their energy within 0.05 eV. Seven came out lower, by up to 0.4 eV (about 30% of r²SCAN's gap), and four higher, by up to 0.75. Forms in five compositions were relaxed again in cells eight times as large, in r²SCAN at the lower cutoff and with no new search. Some bare vacancies then gave their electrons to the band, and fell by 0.4 to 1.5 eV (30% of r²SCAN's gap or more), so the small cell can hold forms that a film wouldn't. They were all three neutral ones whose filled level lay within 0.3 eV of the conduction edge, three of 13 from there to 0.7, and seven of nine at +1 within 0.6, but none of 13 deeper forms. With electrons kept at the defect, 39 levels moved by 0.05 eV (root mean square; 4% of that gap), and 81 formation energies by 0.06, but 20 others, in which more than five atoms move over 0.5 Å, by 0.18 (15%). At the same structures, 16 r²SCAN levels differed in VASP by 0.04 eV, and 40 formation energies by 0.07 (root mean squares; 3 and 5% of the gap). From each method's conduction edge, 29 levels lay on average 0.57 eV higher in r²SCAN than in the RPA with G₀W₀'s edge, and 0.40 higher in HSE06 (19 and 14% of G₀W₀'s gap). DD-PBE0's and HISS's differed from the RPA's by 2 and 5% of it (root mean squares), though their gaps are 17% wider.", "lab_check": "We found no measured thermodynamic level or formation energy of this defect in an amorphous film, so those and their trends with composition are unchecked. HSE06's gap of amorphous InGaZnO₄ is 21% under measured ones, and DD-PBE0's and HISS's are 8 to 9% over.", "cell": {"atoms": "In54 Ga18 O108", "side_Å": 13.26, "film's_density_g/cm³": 6.51}, "site": "cell 7, site 149 (In2Ga2), an O that was chosen at random, apart from its cell's others", "that_O_in_the_perfect_film": {"its_metals_(and_how_many_O_each_has)": "Ga at 1.84 Å (4 O), Ga at 1.98 Å (5 O), In at 2.24 Å (6 O), In at 2.43 Å (6 O)", "Bader_charge_e": -1.31, "electron's_potential_energy_over_the_mean_at_O_eV": -0.29, "atoms_within_3.5_Å_xyz": "O 0.00 0.00 0.00; Ga -0.95 -1.56 0.16; Ga 1.82 -0.09 -0.77; In -0.03 1.61 1.55; In -1.02 1.34 -1.76; O 1.04 0.73 -2.24; O -0.52 2.65 -0.20; O 2.34 -0.93 1.00; O -2.17 0.75 1.76; O -0.13 -2.77 -0.92; O 0.29 0.14 3.07; O -2.78 -1.54 -0.15; O -1.19 -2.36 1.81; O -1.95 -0.28 -2.68; O 2.03 2.29 1.49; O 2.48 -1.79 -1.53; Ga 1.92 -0.79 2.80"}, "cell's_gap_eV": {"r²SCAN": 1.27, "HSE06": 2.28, "DD-PBE0": 3.02, "HISS": 3.25, "HSE06, relaxed": 2.34}, "calculated_static_permittivity_in_the_correction": 15.0, "charges": [{"charge": "+2", "starting_structures": "31, of which 1 went to another place or bonding", "hydrogen_is": "one H on metal and a hydroxyl", "hydrogen": [{"nearest_O_Å": 2.523, "its_metals": "Ga at 1.56 Å (3 O), In at 2.36 Å (5 O), In at 2.39 Å (5 O)", "other_H_Å": 4.443, "Bader_charge_e": -0.44}, {"nearest_O_Å": 0.986, "next_O_Å": 2.05, "between_those_O_Å": 3.0, "nearest_O's_metals": "Ga at 1.97 Å (4 O), In at 2.34 Å (5 O), In at 2.64 Å (6 O)", "other_H_Å": 4.443, "Bader_charge_e": 0.61}], "from_the_chosen_site_Å": 1.81, "film's_change": {"furthest_move": "In by 1.25 Å", "move_over_0.5_Å": "2 In and 2 O", "bonds_broken": "4 In–O", "bonds_made": "4 In–O"}, "atoms_within_3.5_Å_xyz": "O -0.34 -0.37 -1.10; Ga 0.90 -1.06 0.09; H -1.82 -0.94 0.86; H 1.82 0.94 -0.86; O 2.32 0.20 -0.45; O -1.90 1.64 0.66; O 0.53 -1.89 1.71; In -2.45 0.44 -0.94; O 0.66 1.35 2.31; In -1.40 0.78 2.46; O 1.34 -2.70 -0.71; In 0.26 -0.95 -3.00", "H's_wavenumbers_cm⁻¹": [3377, 1885, 1097, 868, 780, 662], "formation_energy_eV": {"r²SCAN": 1.73, "HSE06": 1.85, "DD-PBE0": 2.5, "HISS": 2.88, "HSE06, relaxed": 1.88}, "of_which_the_images'_correction_in_r²SCAN_eV": 0.28, "to_add_for_a_free_energy_eV": {"for its O, against 0.2 bar of O₂": {"100 °C": -0.4}, "for its H, against 0.05 bar of H₂": {"100 °C": 0.77}, "note": "Those two gases can't be in equilibrium together. In H₂, water sets a far lower potential for O, which wasn't calculated."}}, {"charge": "+1", "starting_structures": "2, of which 2 gave electrons to the conduction band", "no_form": "r²SCAN found none here, and the hybrids weren't tried."}, {"charge": "0", "starting_structures": "38", "hydrogen_is": "two H on metals", "hydrogen": [{"nearest_O_Å": 2.276, "its_metals": "Ga at 1.53 Å (3 O), In at 2.45 Å (5 O)", "other_H_Å": 2.305, "Bader_charge_e": -0.37}, {"nearest_O_Å": 2.614, "its_metals": "Ga at 1.55 Å (3 O), In at 2.41 Å (5 O)", "other_H_Å": 2.305, "Bader_charge_e": -0.43}], "from_the_chosen_site_Å": 0.77, "film's_change": {"furthest_move": "O by 0.71 Å", "move_over_0.5_Å": "2 O and 1 Ga", "bonds_broken": "1 In–O and 1 Ga–O", "bonds_made": "1 In–O"}, "atoms_within_3.5_Å_xyz": "H 1.08 0.39 0.12; H -1.08 -0.39 -0.12; Ga 1.50 0.03 -1.31; In -0.70 1.38 1.48; Ga -1.72 -1.80 0.00; O -1.24 2.21 -0.33; O 0.21 0.40 -2.55; O 1.57 -1.86 1.05; O -0.41 -0.18 2.87; O 1.27 2.18 1.51; In -1.81 1.13 -2.03; O 1.90 -1.86 -1.67; Ga 1.20 -1.19 2.69; O -0.87 -2.99 -1.08; O -2.89 0.48 1.62", "H's_wavenumbers_cm⁻¹": [2048, 1946, 745, 637, 628, 534], "formation_energy_eV": {"r²SCAN": 4.04, "HSE06": 3.9, "DD-PBE0": 3.89, "HISS": 4.0, "HSE06, relaxed": 3.9}, "a_lower_form_one_hop_away": {"hop": "from two H on metals to one H on metal and a hydroxyl", "barrier_in_r²SCAN_eV": 1.51, "formation_energy_eV": {"r²SCAN": 3.62, "HSE06": 3.46, "DD-PBE0": 3.47, "HISS": 3.83, "HSE06, relaxed": 3.41}}, "to_add_for_a_free_energy_eV": {"for its O, against 0.2 bar of O₂": {"100 °C": -0.4}, "for its H, against 0.05 bar of H₂": {"100 °C": 0.63}, "note": "Those two gases can't be in equilibrium together. In H₂, water sets a far lower potential for O, which wasn't calculated."}}], "level_(+2/0)_from_the_conduction_edge_eV": {"r²SCAN": 1.16, "HSE06": 1.03, "DD-PBE0": 0.7, "HISS": 0.56, "HSE06, relaxed": 1.01}, "that_level_with_the_lower_forms_one_hop_away_eV": {"r²SCAN": 0.94, "HSE06": 0.81, "DD-PBE0": 0.49, "HISS": 0.47, "HSE06, relaxed": 0.77}, "stable_charge_at_the_conduction_edge,_before_any_hop": {"r²SCAN": "+2", "HSE06": "+2", "DD-PBE0": "+2", "HISS": "+2", "HSE06, relaxed": "+2"}, "those_methods_agree_on_it": true, "formation_energy_of_this_site's_vacancy_with_no_H,_before_any_settling_elsewhere,_by_charge_eV": {"+2": {"r²SCAN": 2.55, "HSE06": 2.76, "DD-PBE0": 3.44, "HISS": 4.09, "HSE06, relaxed": 2.79}, "0": {"r²SCAN": 3.79, "HSE06": 3.77, "DD-PBE0": 3.84, "HISS": 4.52}}, "energy_of_filling_it_from_H₂,_for_each_H,_with_electrons_at_the_conduction_edge_eV": {"from charge 0 to 0": {"r²SCAN": 0.13, "HSE06": 0.07, "DD-PBE0": 0.02, "HISS": -0.26}, "from charge +2 to 0": {"r²SCAN": 0.75, "HSE06": 0.57, "DD-PBE0": 0.23, "HISS": -0.04, "HSE06, relaxed": 0.55}}, "note_on_the_runs": "A run of rough relaxations has up to four, with the time of all and the steps of the longest.", "run_times": ["rough r²SCAN relaxations of a search, in our DFT code, 26 runs (180 to 181 atoms): 59 to 827 s each on 8 vCPUs (AMD EPYC, Intel Xeon).", "relaxations with a learned potential, and not DFT, 2 runs (181 atoms): 6 to 9 s each on one shared H100.", "r²SCAN relaxation and single point, in our DFT code, 2 runs (181 atoms): 207 to 331 s each on 8 vCPUs (AMD EPYC, Intel Xeon).", "single points in HSE06, DD-PBE0, HISS, with the search for lower states, in our DFT code, 2 runs (181 atoms): 44 to 48 s each on one H100.", "HSE06 relaxation and single point, in our DFT code, 2 runs (181 atoms): 25 to 28 s each on one H100.", "r²SCAN force constants by finite differences, in our DFT code, 3 runs (180 to 181 atoms): 189 to 503 s each on 8 vCPUs (AMD EPYC).", "rough r²SCAN relaxations of a search, in our DFT code, 2 runs (181 atoms): 144 to 693 s each on 4 vCPUs (AMD EPYC).", "the molecule O₂ in each method, in our DFT code (2 atoms): 43 s on one H200.", "the molecule H₂ in each method, in our DFT code (2 atoms): 44 s on one H200.", "rough r²SCAN relaxations of a search, in our DFT code (180 atoms): 9 s on one H200.", "r²SCAN relaxation and single point, in our DFT code (180 atoms): 24 s on one H200.", "single points in HSE06, DD-PBE0, HISS, with the search for lower states, in our DFT code (180 atoms): 54 s on one H200.", "HSE06 relaxation and single point, in our DFT code (180 atoms): 24 s on one H200.", "single points in r²SCAN, HSE06, DD-PBE0, HISS, with the search for lower states, in our DFT code (180 atoms): 154 s on one H200.", "single points in HSE06, with the search for lower states, in our DFT code (180 atoms): 47 s on one H200."]}